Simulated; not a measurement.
{"formula": "Mg3Ru2ZnSn3", "space_group": "P-62m", "property": "orbital make-up of the electronic states", "method": {"name": "r²SCAN, with Löwdin's projections of the states", "program": "our DFT code", "known_error": "In our tests on 61 crystals, our DFT code and VASP agreed within 0.05 eV on a centre and 1 point on a share nine times in ten, but another choice of orbitals often changes a share by 10 to 60% of itself, and typically moves a centre by 0.1 eV, or by 0.3 for an early metal's d and 0.7 for a metal's p."}, "notes": ["Our DFT code projects the states on free atoms' orbitals, made orthogonal by Löwdin's method, and our own script averages over energy, so counts and shares are approximate.", "A shell's centre is the mean energy of the middle 80% of its filled states, over all its element's atoms, and its marks are the means around their 10% and 90% points. Its count includes its share of the bonds, so a formally empty shell has one too.", "In our tests against measurement (in arXiv:1505.05245 and arXiv:2007.11150), r²SCAN put the d states of Zn and Cd 1.6 to 3.2 eV too high.", "Energies are from the Fermi level, and states are counted down to −12 eV, or −17 for Zn 3d, Sn 5s and Sn 5p. A shell may have gaps between its marks, so its centre is a mean and needn't be a level. Weight in a distant band can pull a mark far out, and the centre too.", "Densities of states are of both spins, and are converged to about 5%, except beside narrow peaks and in dips. Those at the Fermi level are averaged over about 0.1 eV, so beside a steep edge they take in its tail.", "The rest of the states lies in shells that aren't named, such as most elements' outer s, or in no orbital, as between the atoms. Most metals' empty p shells aren't projected on, so their neighbours' counts and shares take in part of that weight.", "These states are calculated without spin–orbit coupling, which would split Sn 5p."], "structure": {"cell": {"a": 7.458, "c": 3.332}, "sites": [["Mg", "3f", 0.2784, 0, 0], ["Ru", "2c", "1/3", "2/3", 0], ["Zn", "1b", 0, 0, 0.5], ["Sn", "3g", 0.615, 0, 0.5]], "relaxed_in": "r²SCAN", "starting_structure": "a calculated one from the Alexandria database"}, "values": {"filled_shells": {"Ru 4d": {"electrons_per_atom": 7.8, "centre_eV": -1.97, "lower_mark_eV": -4.0, "upper_mark_eV": -0.7}, "Zn 3d": {"electrons_per_atom": 10.0, "centre_eV": -7.94, "lower_mark_eV": -8.1, "upper_mark_eV": -7.7}, "Sn 5s": {"electrons_per_atom": 1.5, "centre_eV": -8.01, "lower_mark_eV": -9.9, "upper_mark_eV": -3.7}, "Sn 5p": {"electrons_per_atom": 3.2, "centre_eV": -3.53, "lower_mark_eV": -6.7, "upper_mark_eV": -1.0}}, "states_at_the_fermi_level_per_eV_per_atom": 0.29, "mean_states_per_eV_per_atom_in_ranges_from_the_fermi_level": {"−1.5 to 0 eV": 0.68, "−0.3 to 0 eV": 0.4, "0 to 0.3 eV": 0.26, "0 to 1.5 eV": 0.35}, "shares_at_the_fermi_level_percent": {"Ru 4d": 49, "Sn 5p": 23, "Sn 5s": 5, "the rest": 23}, "states_at_the_fermi_level_per_eV_per_atom_of_its_element": {"Ru 4d": 0.64, "Zn 3d": 0.006, "Sn 5s": 0.045, "Sn 5p": 0.2}}, "ground_state": {"method": "r²SCAN", "program": "our DFT code", "energy_above_hull_meV_per_atom": 127, "magnetic_order": "none"}, "notes_on_the_results": {"notes": ["Within 1.5 eV of the Fermi level the density of states, per eV and atom and averaged over about 0.1 eV, is highest (1.15) at −1.25 eV. It stays above half of that from −1.78 to −0.73 eV, which reaches beyond those 1.5 eV. Within 1.5 eV of the Fermi level it is lowest (0.25) at +0.10 eV."]}, "run_times": {"this_property": ["Our DFT code, r²SCAN single point with density of states (9 atoms, 396 k-points, 2,000-point k-mesh for the density of states): 32 s on 16 vCPUs (Intel Xeon)."]}}